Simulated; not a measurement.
{"formula": "KBaFeO3", "space_group": "Cmce", "property": "Bader charges", "method": {"name": "r²SCAN+U (U = 2.5 eV on Fe), with Bader's analysis of the density", "program": "our DFT code", "known_error": "In our tests on over 100 crystals, our DFT code's and VASP's mean charges of an element differed by 0.01 e in the median, and by about 0.3 e at most, in perchlorates, where our DFT code's match a calculation with all the electrons."}, "notes": ["A Bader charge is not an oxidation state: in a salt it's usually smaller, and in an alloy it also counts how the atoms share the space.", "Our own script averages the atoms' charges, and gives any maximum of the density on a bond between two like atoms of a non-metal or metalloid to those atoms.", "The remaining notes are on the crystal's structure and ground state.", "In our tests on oxides, the gap in r²SCAN with a U missed measured ones by 0.5 eV on average, and was about as often too wide as too narrow.", "r²SCAN+U can choose the wrong magnetic order, or give one to a crystal that really has none."], "structure": {"cell": {"a": 5.813, "b": 11.56, "c": 12.803}, "sites": [["K", "8f", 0, 0.0479, 0.1416], ["Ba", "8f", 0, 0.1434, 0.5808], ["Fe", "8f", 0, 0.2304, 0.3365], ["O", "8e", 0.25, 0.2685, 0.25], ["O", "8f", 0, 0.0753, 0.3764], ["O", "8f", 0, 0.1703, 0.9511]], "relaxed_in": "r²SCAN+U (U = 2.5 eV on Fe)", "starting_structure": "a measured one from the Crystallography Open Database"}, "values": {"mean_charges_e": {"K": 0.83, "Ba": 1.55, "Fe": 1.7, "O": -1.36}, "mean_basin_volumes_Å3": {"K": 20.4, "Ba": 24.9, "Fe": 9.7, "O": 17.5}}, "ground_state": {"method": "r²SCAN+U", "program": "our DFT code", "energy_above_hull_meV_per_atom": 0, "magnetic_order": "antiferromagnetic"}, "run_times": {"this_property": ["Our DFT code, r²SCAN+U single point with Bader charges (48 atoms, 60 k-points, spin-polarised): 2.5 min on 16 vCPUs (AMD EPYC)."]}}